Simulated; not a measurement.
{"formula": "Y2Co(SO4)2(TeO3)2", "space_group": "P-1", "property": "phonon spectrum", "method": {"name": "harmonic phonons by finite displacements in r²SCAN+U", "program": "The DFT code for the forces and phonopy 4.13 for the interpolation, with our own scripts for the force constants and sums", "known_error": "In our tests of r²SCAN on magnetic insulators, mostly with a U, the highest optical frequency at Γ, without any longitudinal shift, was typically 1% from the measured one and at worst 35% (17 crystals), and the entropy, which lacks the spins' part, up to 22% too low (4)."}, "notes": ["The force constants are from frozen waves at 8 distinct wavevectors, on a superlattice that is at least 10 Å across.", "The LO–TO splitting is from Born charges and ε∞ found by perturbation theory with PBEsol+U, on the crystal as relaxed in PBEsol+U, with a U of 3.32 eV on Co, so the longitudinal modes and the highest frequency are less sure than the rest.", "The optical frequencies at Γ are without the shift of the longitudinal modes.", "The sums over the modes are given whether or not the crystal survives to each temperature, and leave out anharmonicity, thermal expansion and the spins' part.", "An instability between the calculated wavevectors could be missed, as could a weak one to a uniform strain.", "The Debye temperature is that of a Debye spectrum with the same mean frequency, and can lie far from the usual one, which rests on the sound waves.", "The dispersion's lines are in the reciprocal axes of the conventional cell, and run from Γ up to the wave that doubles the primitive cell. A point with * is interpolated, which is least sure for the lowest branches, and can make a real mode imaginary. At ζ = 0 the longitudinal modes have their shift for that direction.", "Wavevectors q are in the reciprocal axes of the conventional cell.", "The values leave out spin–orbit coupling.", "The remaining notes are on the crystal's structure and ground state.", "In our tests on oxides, the gap in r²SCAN with a U missed measured ones by 0.5 eV on average, and was about as often too wide as too narrow.", "r²SCAN+U can choose the wrong magnetic order, or give one to a crystal that really has none."], "caution": "The crystal's structure or ground state is in some doubt; see the notes after the results.", "structure": {"cell": {"a": 5.264, "b": 7.811, "c": 8.091, "alpha": 64.54, "beta": 72.82, "gamma": 85.86}, "sites": [["Y", "2i", 0.0813, 0.2517, 0.5181], ["Co", "1a", 0, 0, 0], ["Te", "2i", 0.5156, 0.2731, 0.8386], ["S", "2i", 0.2332, 0.7548, 0.7488], ["O", "2i", 0.0929, 0.5943, 0.7552], ["O", "2i", 0.1301, 0.7748, 0.929], ["O", "2i", 0.1796, 0.9254, 0.5859], ["O", "2i", 0.2498, 0.5612, 0.3963], ["O", "2i", 0.2526, 0.9228, 0.169], ["O", "2i", 0.276, 0.1942, 0.7491], ["O", "2i", 0.4789, 0.2711, 0.2865]], "relaxed_in": "r²SCAN+U (U = 2.3 eV on Co)", "starting_structure": "a calculated one from the Materials Cloud three-dimensional crystals database, as copied in the data set Massive Atomic Diversity"}, "values": {"has_imaginary_modes": false, "highest_frequency_cm-1": 1222, "optical_frequencies_at_gamma_cm-1": [68, 91, 93, 102, 110, 125, 129, 143, 150, 151, 158, 162, 171, 177, 185, 185, 191, 195, 197, 211, 211, 230, 231, 235, 255, 256, 271, 272, 296, 309, 371, 378, 413, 417, 426, 435, 456, 474, 483, 483, 586, 593, 597, 600, 634, 647, 660, 660, 698, 710, 763, 778, 997, 1010, 1063, 1095, 1131, 1136, 1148, 1162], "highest_longitudinal_frequency_at_gamma_cm-1": 1221, "frequencies_at_zone_boundary_cm-1": {"q = (0, 1/2, 0)": [28, 51, 65, 73, 83, 94, 97, 112, 116, 132, 135, 145, 154, 160, 164, 175, 177, 181, 188, 194, 199, 200, 211, 214, 228, 230, 245, 251, 258, 266, 276, 317, 322, 359, 401, 408, 414, 425, 433, 462, 477, 483, 486, 592, 594, 600, 600, 647, 654, 659, 668, 710, 723, 761, 781, 1003, 1008, 1088, 1096, 1129, 1136, 1150, 1179], "q = (0, 1/2, 1/2)": [41, 51, 58, 87, 90, 94, 99, 118, 119, 133, 136, 142, 147, 157, 162, 172, 179, 186, 187, 189, 196, 203, 207, 221, 232, 232, 246, 248, 254, 267, 287, 306, 316, 372, 377, 413, 415, 423, 442, 450, 482, 483, 501, 585, 596, 601, 604, 636, 649, 663, 666, 701, 712, 778, 780, 997, 1010, 1064, 1097, 1134, 1139, 1146, 1222], "q = (0, 0, 1/2)": [58, 59, 62, 71, 78, 90, 106, 109, 122, 124, 132, 147, 149, 155, 158, 175, 177, 186, 188, 193, 197, 200, 208, 211, 230, 235, 250, 253, 268, 268, 281, 311, 319, 362, 396, 412, 416, 425, 435, 468, 478, 483, 487, 591, 594, 594, 598, 649, 654, 662, 667, 706, 709, 768, 787, 1003, 1008, 1084, 1093, 1132, 1138, 1157, 1184], "q = (1/2, 0, 0)": [61, 69, 72, 89, 92, 106, 114, 116, 124, 130, 135, 142, 145, 148, 172, 173, 175, 182, 188, 195, 204, 206, 209, 219, 226, 236, 246, 255, 263, 277, 280, 285, 311, 368, 402, 406, 424, 429, 435, 452, 462, 484, 497, 593, 595, 596, 601, 657, 661, 662, 673, 688, 751, 765, 772, 998, 1007, 1061, 1096, 1137, 1137, 1169, 1191], "q = (1/2, 1/2, 1/2)": [62, 71, 73, 85, 98, 109, 109, 115, 119, 134, 135, 139, 147, 147, 153, 173, 176, 191, 195, 196, 199, 206, 209, 220, 221, 234, 253, 259, 263, 265, 280, 285, 317, 366, 402, 416, 426, 429, 429, 454, 457, 483, 502, 590, 596, 596, 598, 653, 655, 663, 674, 689, 752, 765, 770, 997, 1008, 1061, 1098, 1134, 1138, 1179, 1181], "q = (1/2, 0, 1/2)": [69, 72, 78, 85, 89, 101, 107, 109, 124, 125, 132, 135, 149, 154, 168, 169, 178, 185, 187, 194, 200, 209, 214, 219, 231, 234, 249, 261, 267, 269, 278, 282, 314, 380, 393, 413, 418, 425, 437, 447, 467, 483, 500, 591, 592, 599, 599, 651, 657, 661, 665, 715, 745, 761, 772, 999, 1006, 1064, 1088, 1136, 1141, 1166, 1198], "q = (1/2, 1/2, 0)": [72, 74, 82, 84, 99, 100, 108, 112, 121, 129, 138, 141, 146, 154, 163, 166, 172, 181, 184, 191, 202, 208, 221, 224, 232, 233, 246, 260, 260, 267, 282, 287, 315, 379, 391, 404, 421, 429, 443, 456, 460, 486, 491, 590, 593, 596, 600, 649, 655, 664, 667, 711, 744, 764, 769, 1000, 1005, 1064, 1086, 1132, 1150, 1173, 1182]}, "dispersion_cm-1": {"(ζ, 0, 0)": {"ζ = 0": [0, 0, 0, 68, 91, 94, 102, 110, 125, 129, 143, 150, 151, 158, 162, 172, 182, 185, 185, 191, 195, 201, 211, 223, 230, 232, 235, 256, 267, 272, 295, 309, 314, 371, 378, 415, 417, 435, 438, 456, 482, 483, 493, 589, 593, 598, 600, 641, 647, 661, 664, 710, 741, 763, 778, 997, 1010, 1063, 1095, 1136, 1148, 1161, 1177], "ζ = 1/4*": [37, 43, 68, 88, 96, 97, 104, 112, 125, 129, 136, 143, 144, 156, 161, 176, 180, 180, 190, 194, 199, 203, 207, 219, 224, 235, 244, 265, 266, 272, 278, 301, 314, 369, 389, 410, 419, 434, 435, 456, 469, 483, 497, 591, 594, 596, 601, 645, 659, 662, 664, 701, 749, 761, 777, 997, 1008, 1061, 1097, 1137, 1144, 1163, 1184], "ζ = 1/2": [61, 69, 72, 89, 92, 106, 114, 116, 124, 130, 135, 142, 145, 148, 172, 173, 175, 182, 188, 195, 204, 206, 209, 219, 226, 236, 246, 255, 263, 277, 280, 285, 311, 368, 402, 406, 424, 429, 435, 452, 462, 484, 497, 593, 595, 596, 601, 657, 661, 662, 673, 688, 751, 765, 772, 998, 1007, 1061, 1096, 1137, 1137, 1169, 1191]}, "(0, ζ, 0)": {"ζ = 0": [0, 0, 0, 68, 91, 93, 102, 112, 125, 131, 143, 151, 154, 158, 163, 172, 178, 185, 185, 191, 195, 199, 211, 213, 230, 235, 250, 255, 256, 272, 274, 309, 330, 371, 388, 414, 417, 426, 435, 456, 475, 483, 484, 587, 593, 600, 603, 647, 654, 661, 665, 710, 725, 764, 778, 1002, 1010, 1083, 1095, 1132, 1136, 1148, 1179], "ζ = 1/4*": [21, 32, 52, 70, 81, 92, 99, 114, 120, 133, 136, 147, 154, 159, 170, 171, 179, 182, 186, 195, 197, 199, 207, 215, 230, 235, 243, 254, 257, 268, 277, 311, 327, 364, 395, 411, 417, 423, 435, 459, 476, 483, 485, 589, 594, 598, 602, 647, 654, 659, 667, 710, 724, 762, 780, 1003, 1009, 1085, 1095, 1130, 1136, 1149, 1179], "ζ = 1/2": [28, 51, 65, 73, 83, 94, 97, 112, 116, 132, 135, 145, 154, 160, 164, 175, 177, 181, 188, 194, 199, 200, 211, 214, 228, 230, 245, 251, 258, 266, 276, 317, 322, 359, 401, 408, 414, 425, 433, 462, 477, 483, 486, 592, 594, 600, 600, 647, 654, 659, 668, 710, 723, 761, 781, 1003, 1008, 1088, 1096, 1129, 1136, 1150, 1179]}, "(0, 0, ζ)": {"ζ = 0": [0, 0, 0, 68, 91, 93, 102, 113, 125, 130, 143, 151, 151, 158, 164, 172, 180, 185, 185, 191, 195, 199, 211, 221, 230, 235, 248, 256, 257, 272, 277, 309, 318, 371, 387, 413, 417, 427, 435, 456, 483, 483, 491, 586, 593, 597, 600, 647, 655, 661, 664, 707, 710, 778, 779, 1001, 1010, 1081, 1095, 1135, 1136, 1148, 1186], "ζ = 1/4*": [33, 35, 48, 68, 91, 93, 98, 115, 123, 130, 134, 144, 154, 158, 165, 168, 179, 183, 188, 190, 198, 203, 209, 217, 230, 232, 251, 254, 262, 270, 279, 309, 319, 365, 392, 412, 417, 425, 435, 461, 481, 485, 488, 588, 593, 596, 599, 648, 655, 660, 666, 706, 710, 772, 784, 1002, 1009, 1082, 1094, 1133, 1138, 1152, 1185], "ζ = 1/2": [58, 59, 62, 71, 78, 90, 106, 109, 122, 124, 132, 147, 149, 155, 158, 175, 177, 186, 188, 193, 197, 200, 208, 211, 230, 235, 250, 253, 268, 268, 281, 311, 319, 362, 396, 412, 416, 425, 435, 468, 478, 483, 487, 591, 594, 594, 598, 649, 654, 662, 667, 706, 709, 768, 787, 1003, 1008, 1084, 1093, 1132, 1138, 1157, 1184]}}, "density_of_states": {"bin_width_cm-1": 100, "percent_of_modes": [9, 24, 18, 5, 13, 5, 8, 6, 0, 1, 5, 6, 0]}, "mean_frequency_cm-1": 428, "mean_frequency_by_element_cm-1": {"Y": 178, "Co": 215, "Te": 186, "S": 686, "O": 476}, "debye_temperature_of_the_mean_frequency_K": 820, "widest_gap_cm-1": 210, "branch_groups": [{"branches": 33, "range_cm-1": [0, 331], "kinetic_energy_percent": {"O": 52, "Y": 18, "Te": 16}}, {"branches": 10, "range_cm-1": [359, 511], "kinetic_energy_percent": {"O": 94}}, {"branches": 4, "range_cm-1": [585, 606], "kinetic_energy_percent": {"O": 77, "S": 22}}, {"branches": 8, "range_cm-1": [634, 787], "kinetic_energy_percent": {"O": 88}}, {"branches": 2, "range_cm-1": [997, 1010], "kinetic_energy_percent": {"O": 96}}, {"branches": 2, "range_cm-1": [1061, 1107], "kinetic_energy_percent": {"O": 61, "S": 38}}, {"branches": 4, "range_cm-1": [1129, 1222], "kinetic_energy_percent": {"O": 56, "S": 44}}], "zero_point_energy_meV_per_atom": 79.5, "vibrational_free_energy_meV_per_atom": {"50 K": 79, "100 K": 77, "200 K": 68, "298 K": 51, "600 K": -34, "1000 K": -200}, "vibrational_entropy_J_per_K_mol_atoms": {"50 K": 1.6, "100 K": 5.6, "200 K": 13.3, "298 K": 19.7, "600 K": 33.7, "1000 K": 45.5}, "isochoric_heat_capacity_J_per_K_mol_atoms": {"50 K": 3.4, "100 K": 8.3, "200 K": 14.2, "298 K": 17.6, "600 K": 22.1, "1000 K": 23.8}, "isochoric_specific_heat_at_298_K_J_per_g_K": 0.473, "mean_on_site_force_constant_N_per_m": {"Y": 203, "Co": 192, "Te": 491, "S": 1233, "O": 302}, "rms_displacement_along_one_axis_at_298_K_Å": {"Y": 0.083, "Co": 0.085, "Te": 0.086, "S": 0.087, "O": 0.112}, "rms_displacement_along_one_axis_at_0_K_Å": {"Y": 0.037, "Co": 0.041, "Te": 0.035, "S": 0.042, "O": 0.062}, "rms_displacement_by_axis_at_298_K_Å": {"Y": {"a": 0.086, "b": 0.08, "c": 0.084}, "Co": {"a": 0.085, "b": 0.088, "c": 0.083}, "Te": {"a": 0.08, "b": 0.086, "c": 0.085}, "S": {"a": 0.097, "b": 0.08, "c": 0.081}, "O": {"a": 0.118, "b": 0.11, "c": 0.108}}}, "ground_state": {"method": "r²SCAN+U", "program": "dft", "energy_above_hull_meV_per_atom": 0, "magnetic_order": "ferromagnetic", "kind_of_order_is_decided_in_this_method": false}, "notes_on_the_results": {"notes": ["The zone's boundary is listed only where a wave doubles the cell. The softest mode there has 38% of its kinetic energy on O, 23% on Te, 21% on Y and 12% on S, and moves the atoms mostly along a. O moves furthest.", "The forces are those of its calculated ferromagnetic order at 0 K.", "The remaining notes are on the crystal's structure and ground state.", "The magnetic order is undecided, since the lowest states are too close to rank with confidence."]}, "run_times": {"this_property": ["r²SCAN+U single point, 308 runs (spin-polarised): from 22 s (21 atoms, 64 k-points) to 3.9 min (42 atoms, 32 k-points) on 16 vCPUs, summing to 6.6 h.", "PBEsol+U single point, 3 runs (21 atoms, spin-polarised): from 11 s (45 k-points) to 42 s (168 k-points) on 16 vCPUs (AMD EPYC), summing to 68 s.", "PBEsol+U single point, 2 runs (21 atoms, 24 k-points, spin-polarised, light settings): 10 to 13 s each on 4 vCPUs (AMD EPYC).", "PBEsol+U search for the lowest filling of the orbitals, 2 runs (21 atoms, 12 k-points, spin-polarised, light settings): 14 to 78 s each on 4 vCPUs (AMD EPYC).", "PBEsol+U relaxation (21 atoms, 45 k-points, spin-polarised, 9 steps): 33 s on 16 vCPUs (AMD EPYC).", "PBEsol+U single point with band energies, 3 runs (21 atoms, 168 k-points, spin-polarised): from 21 s (bands at 15 k-points) to 43 s (bands at 153 k-points) on 16 vCPUs (AMD EPYC), summing to 91 s.", "PBEsol+U DFPT permittivity and Born charges with their ground state (21 atoms, 45 k-points, spin-polarised): 2.9 min on 16 vCPUs (AMD EPYC).", "phonopy, phonon spectrum and thermal properties from given force constants (21 atoms): 37 s on 4 vCPUs (Intel Xeon).", "phonopy, phonon density of states from given force constants (21 atoms): 12 s on 4 vCPUs (Intel Xeon).", "phonopy, phonon dispersion from given force constants (21 atoms): 2 s on 4 vCPUs (Intel Xeon).", "Together these used 108 vCPU-hours."]}}